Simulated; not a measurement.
{"formula": "CaLaPd6", "space_group": "P-6m2", "property": "plasma frequency and Fermi velocity", "method": {"name": "r²SCAN", "program": "The DFT code and BoltzTraP2 26.3.1", "known_error": "In our tests on 28 metals, its plasma frequencies missed the measured ones by 13% in the median and were mostly too high, most of all in the magnets Fe and FeSn, at 1.7 and 2.6 times the measured."}, "notes": ["BoltzTraP2 interpolated the bands from 330 irreducible k-points. The sums over the Fermi surface are at 300 K, without spin–orbit coupling. The plasma frequency is Drude's, unscreened. All electrons are taken to have one mean free path λ, which isn't calculated. Correlations that make electrons heavier are left out."], "structure": {"cell": {"a": 5.942, "c": 4.724}, "sites": [["Ca", "1a", 0, 0, 0], ["La", "1d", "1/3", "2/3", 0.5], ["Pd", "3j", 0.5086, 0.4914, 0], ["Pd", "3k", 0.8268, 0.1732, 0.5]], "relaxed_in": "r²SCAN", "starting_structure": "a calculated one from the Alexandria database"}, "values": {"plasma_frequency_eV": 3.65, "rms_fermi_velocity_1e5_m_per_s": 4.97, "resistivity_times_mean_free_path_1e-16_ohm_m2": 20.6, "lowest_plasma_frequency_eV": 3.53, "highest_plasma_frequency_eV": 3.88, "resistivity_times_mean_free_path_along_best_axis_1e-16_ohm_m2": 16.6, "resistivity_times_mean_free_path_along_worst_axis_1e-16_ohm_m2": 23.4}, "ground_state": {"method": "r²SCAN", "program": "dft", "energy_above_hull_meV_per_atom": 63, "magnetic_order": "none"}, "notes_on_the_results": {"notes": ["The plasma frequency is 3.53 eV in the ab plane and 3.88 along c, with a root mean square of 3.65. On their own k-mesh, these sums have 0.37 states per eV and atom at the Fermi level.", "The resistivity times λ is 23.4 × 10⁻¹⁶ Ω m² in the ab plane and 16.6 along c, with a harmonic mean of 20.6."]}, "run_times": {"this_property": ["r²SCAN single point with band energies, 2 runs (8 atoms, 441 k-points): 21 s (bands at 60 k-points) and 29 s (bands at 128 k-points) on 4 vCPUs (AMD EPYC).", "r²SCAN single point with band energies, 3 runs (8 atoms, 441 k-points): from 13 s (bands at 330 k-points) to 21 s (bands at 320 k-points) on 16 vCPUs (AMD EPYC), summing to 54 s.", "BoltzTraP2, band interpolation and Boltzmann transport, 3 runs (8 atoms, 7 bands): from 6 s (60 irreducible k-points) to 10 s (128 irreducible k-points) on 4 vCPUs (AMD EPYC), summing to 23 s.", "Together these used 19 vCPU-minutes."]}}